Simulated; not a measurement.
{"formula": "K5OBrCl2", "space_group": "Immm", "property": "refractive index and optical absorption", "method": {"name": "r²SCAN+rVV10 by independent particles, moved to HSE06's gap, without excitons, local fields, phonons or spin–orbit coupling", "program": "dft", "known_error": "In our tests on 54 crystals with direct gaps over 1.2 eV, it missed the refractive index measured below the gap by 3% on average, while Abbe numbers were about a quarter too high, and absorption near the edge was often only half the measured."}, "notes": ["The onsets share the error of HSE06's gap. In our tests on 150 semiconductors to which it gave 1 to 4 eV, HSE06 missed the measured gap by 0.3 eV on average, and was up to about 1 eV too narrow in ionic ones.", "The remaining notes are on the crystal's structure and ground state.", "The gap in r²SCAN+rVV10 is typically 20 to 30% too narrow, by our tests."], "structure": {"cell": {"a": 4.975, "b": 7.226, "c": 14.91}, "sites": [["K", "2a", 0, 0, 0], ["K", "8l", 0, 0.2607, 0.3747], ["O", "2b", 0, 0.5, 0.5], ["Br", "2d", 0.5, 0, 0.5], ["Cl", "4i", 0, 0, 0.2085]], "relaxed_in": "r²SCAN+rVV10", "starting_structure": "a calculated one from the Alexandria database"}, "values": {"refractive_index_at_long_wavelengths": 1.57, "electronic_permittivity": 2.46, "refractive_index_at_589_nm": 1.6, "refractive_index_at_589_nm_by_polarisation": {"along a": 1.59, "along b": 1.61, "along c": 1.59}, "birefringence_at_long_wavelengths": 0.013, "birefringence_at_589_nm": 0.014, "abbe_number": null, "onset_of_direct_absorption_at_1_per_μm_eV": 3.08, "onset_above_band_gap_eV": 0.68, "onset_of_direct_absorption_at_10_per_μm_eV": 6.31, "direct_absorption_at_589_nm_per_μm": 0, "efficiency_of_an_ideal_solar_cell_0.5_μm_thick_by_direct_absorption_percent": 4.7}, "ground_state": {"method": "r²SCAN+rVV10", "program": "dft", "energy_above_hull_meV_per_atom": 21, "magnetic_order": "none"}, "notes_on_the_results": {"notes": ["Every transition is moved up by 0.93 eV, which makes the least direct gap 2.40 eV, as in HSE06. That is also its band gap.", "The transition across r²SCAN+rVV10's least direct gap, at Γ, is weak: its Kane energy 2|p|²/m is 0.07 eV, as a mean over polarisations (0.21 along a, 0.00 along b and 0.00 along c). No transition at that point up to 3.0 eV higher has a mean Kane energy of 1 eV.", "Direct absorption that is under 1 per μm, but can still matter in a thick piece, begins at the least direct gap of 2.40 eV.", "Some polarisation reaches 1 per μm at 3.06 eV, and at 4.25 eV all of them do, a spread of 1.20 eV. By axis, it is first reached at 4.25 eV along a, 3.06 eV along b and 3.09 eV along c.", "The mean index rises by 0.0243 from 656 to 486 nm, for an Abbe number of 24.6, which doesn't count, since the crystal absorbs at or near those wavelengths.", "Sunlight (AM1.5G) offers 7.5 mA/cm² above the band gap of 2.40 eV, of which a film 500 nm thick on a mirror, with no reflection at its front, absorbs 2.4. With only the radiative loss of a perfect absorber with that gap, a film's efficiency would be 4.7%."]}, "run_times": {"this_property": ["HSE06 single point (9 atoms, 72 k-points): 21 s on 16 vCPUs (Intel Xeon).", "r²SCAN+rVV10 single point with independent-particle optics (9 atoms, 64 k-points, 32-point k-mesh for the optics, 84 bands, k·p interpolation between the k-points): 31 s on 4 vCPUs (Intel Xeon).", "r²SCAN+rVV10 single point with independent-particle optics (9 atoms, 64 k-points, 1 k-point for the optics, 15 empty bands): 20 s on 4 vCPUs (Intel Xeon).", "Together these used 9.0 vCPU-minutes."]}}